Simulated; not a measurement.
{"formula": "Sn4(PO4)3", "space_group": "R3c", "property": "electric field gradients and quadrupole couplings", "method": {"name": "r²SCAN", "program": "dft", "known_error": "In our tests on 74 crystals, none a known magnet or with a U, 83 quadrupole couplings lay typically 10% from the measured ones, but small ones can be far off, and in four salts with nearly degenerate d orbitals Fe's Mössbauer splittings were mostly 1.6 to 3 times too large."}, "notes": ["The gradients are for atoms at rest. Vzz is the tensor's principal value of largest size. A coupling is the size of eQVzz/h, for the isotope's tabulated quadrupole moment Q (Stone, IAEA, INDC(NDS)-0833, 2021). A site's number counts its element's sites in the structure's order.", "Spin–orbit coupling is left out, which can move the gradients at and beside Sn. In our tests it moved some heavy elements' by next to nothing, and Bi's in Bi₂Se₃ by over half.", "The gradients are those of the magnetic state, whose order, uneven filling of the orbitals or slight distortion can give a site a gradient or an asymmetry that the structure's symmetry forbids. Where it makes a site's atoms differ, the largest is given. An NQR line leaves out the hyperfine field of that order, which would split it.", "The remaining notes are on the crystal's structure and ground state.", "Without a U, r²SCAN can turn an insulating oxide or halide with moments into a metal.", "r²SCAN can give a metal moments that are too large, or that the real one lacks, and can choose the wrong order."], "caution": "Some of these results are doubtful; see the notes after them.", "structure": {"cell": {"a": 9.563, "c": 24.695}, "sites": [["Sn", "6a", 0, 0, 0], ["Sn", "18b", 0.0682, 0.4855, 0.025], ["P", "18b", 0.1324, 0.3419, 0.2321], ["O", "18b", 0.0258, 0.1891, 0.5511], ["O", "18b", 0.0309, 0.4481, 0.3535], ["O", "18b", 0.1229, 0.4092, 0.9041], ["O", "18b", 0.1323, 0.3446, 0.7868]], "relaxed_in": "r²SCAN", "starting_structure": "a calculated one from the Materials Project"}, "values": {"sites": {"Sn1": {"Vzz_1e21_V_per_m2": -28.3, "asymmetry": 0.0}, "Sn2": {"Vzz_1e21_V_per_m2": -22.4, "asymmetry": 0.07}, "P": {"Vzz_1e21_V_per_m2": -1.27, "asymmetry": 0.44}, "O1": {"Vzz_1e21_V_per_m2": 9.06, "asymmetry": 0.47, "Vzz_axis": "at 16° to its shortest bond (to P)", "isotope": "17O", "quadrupole_coupling_size_MHz": 5.61, "highest_NQR_line_MHz": 1.62}, "O2": {"Vzz_1e21_V_per_m2": 10.3, "asymmetry": 0.43, "Vzz_axis": "at 19° to its shortest bond (to P)", "isotope": "17O", "quadrupole_coupling_size_MHz": 6.36, "highest_NQR_line_MHz": 1.85}, "O3": {"Vzz_1e21_V_per_m2": 10.3, "asymmetry": 0.38, "Vzz_axis": "at 16° to its shortest bond (to P)", "isotope": "17O", "quadrupole_coupling_size_MHz": 6.37, "highest_NQR_line_MHz": 1.86}, "O4": {"Vzz_1e21_V_per_m2": 9.61, "asymmetry": 0.61, "Vzz_axis": "at 19° to its shortest bond (to P)", "isotope": "17O", "quadrupole_coupling_size_MHz": 5.95, "highest_NQR_line_MHz": 1.68}}}, "ground_state": {"method": "r²SCAN", "program": "dft", "energy_above_hull_meV_per_atom": 109, "magnetic_order": "ferromagnetic", "kind_of_order_is_decided_in_this_method": false}, "notes_on_the_results": {"notes": ["By Löwdin's projections, O2's p orbital along the axis of Vzz holds 1.51 electrons, and the two across it 1.78 each on average; O3's p orbital along the axis of Vzz holds 1.51 electrons, and the two across it 1.79 each on average; O4's p orbital along the axis of Vzz holds 1.52 electrons, and the two across it 1.78 each on average. These counts move charge from anions to cations, so they compare only between sites with like neighbours, and to about 0.03 electron. In our tests such counts followed large changes of a gradient, but not always those of about 10%.", "At Sn1, Sn2 and P, a coarser mesh of k-points may change the gradient by up to a quarter, or by 0.04 × 10²¹ V/m² where it is small.", "The remaining notes are on the crystal's structure and ground state.", "Another structure of this formula, one from the Materials Project in space group P6_3, lies 22 meV per atom below the crystal.", "The magnetic order is undecided, since a rougher run with opposed spins, which are slight within the atomic spheres, ended near or below parallel spins and wasn't followed up.", "The ground state's Fermi level lies about 0.1 eV below a gap of about 4.0 eV, with 2 holes between them for every 38 atoms."]}, "run_times": {"this_property": ["r²SCAN single point with electric field gradients, 2 runs (38 atoms, spin-polarised): 2.0 min (108 k-points) and 3.6 min (196 k-points) on 16 vCPUs (Intel Xeon).", "r²SCAN single point (38 atoms, 162 k-points, spin-polarised): 4.6 min on 16 vCPUs (Intel Xeon).", "Together these used 2.7 vCPU-hours."]}}